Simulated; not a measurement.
{"formula": "Co4N", "space_group": "Pm-3m", "property": "core-level shift in X-ray photoemission", "of": {"line": "N 1s", "reference": "TiN, in space group 225"}, "method": {"name": "r²SCAN without spin–orbit coupling, with a core electron lifted to the Fermi level on one atom in a supercell of 80 atoms, and the valence electrons relaxed (ΔSCF). Our own script subtracts the reference crystal's result", "program": "VASP 6.6.1", "known_error": "Our only tests on magnets were ten lines of Fe, Co, Ni, NiO, Co₃Sn₂S₂, CuBi₂O₄ and VN (to which r²SCAN gives moments), of which divalent Cu's lay 1.5 eV below the measured one, and the others from 0.7 below to 0.4 above, while in ionic oxides without moments most lines were about 1 eV too high."}, "notes": ["The spins were started in the crystal's ferromagnetic order. The reference, TiN, is calculated with no moments allowed, so any shift includes what the moments themselves do.", "A positive shift is a higher binding energy than the reference's. The initial-state part is from the level's depth in the ground state, and the screening part is positive where the hole is screened less well than in the reference. Satellites, vibrations and surfaces are left out.", "The level's depth is from the crystal's own cell, and the screening part from two runs of the supercell with the same settings, with the hole and without. There the hole's atom is a species of its own, and the others may have softer PAW files.", "The reference was calculated at its measured structure.", "The remaining notes are on the crystal's structure and ground state.", "r²SCAN can give a metal moments that are too large, or that the real one lacks, and can choose the wrong order.", "r²SCAN puts the magnetic metals Cr, Fe and Co too low in energy beside many of their compounds, so this crystal's energy above the hull may be too high."], "values": {"binding_energy_from_the_fermi_level_eV": 397.94, "binding_energy_shift_eV": 0.77, "initial_state_part_eV": 0.82, "screening_part_eV": -0.05, "counted_from": "the Fermi level", "reference_counted_from": "the Fermi level"}, "structure": {"cell": {"a": 3.704}, "sites": [["Co", "1a", 0, 0, 0], ["Co", "3c", 0, 0.5, 0.5], ["N", "1b", 0.5, 0.5, 0.5]], "relaxed_in": "r²SCAN", "starting_structure": "a calculated one from the Materials Cloud three-dimensional crystals database, as copied in the data set Massive Atomic Diversity"}, "ground_state": {"method": "r²SCAN", "program": "our DFT code", "energy_above_hull_meV_per_atom": 94, "magnetic_order": "ferromagnetic"}, "run_times": {"this_property": ["VASP, r²SCAN ground state with its core levels, 2 runs: 46 s (2 atoms, 22×22×22 k-mesh) and 98 s (5 atoms, 13×13×13 k-mesh, spin-polarised) on 16 vCPUs (AMD EPYC).", "VASP, r²SCAN ΔSCF core-level binding energy from a ground state and a core-hole run, 2 runs: 6.1 min (54 atoms, 4×4×4 k-mesh) and 34 min (80 atoms, 3×3×3 k-mesh, spin-polarised) on 16 vCPUs (AMD EPYC).", "Together these used 11 vCPU-hours.", "Its runs, timed or not, include those on its reference."]}}